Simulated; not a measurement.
{"formula": "Ga2Se2S", "space_group": "Cc", "property": "electric field gradients and quadrupole couplings", "method": {"name": "r²SCAN", "program": "dft", "known_error": "In our tests on 74 crystals, 83 quadrupole couplings of various elements lay typically 10% from the measured ones, and within 25% four times in five, though small ones can be far off."}, "notes": ["The gradients are for atoms at rest. Vzz is the tensor's principal value of largest size. A coupling is the size of eQVzz/h, for the isotope's tabulated quadrupole moment Q (Stone, IAEA, INDC(NDS)-0833, 2021). A site's number counts its element's sites in the structure's order.", "The remaining notes are on the crystal's structure and ground state.", "The gap in r²SCAN is typically 20 to 30% too narrow, by our tests."], "structure": {"cell": {"a": 11.644, "b": 6.607, "c": 7.24, "beta": 120.56}, "sites": [["Ga", "4a", 0, 0.0718, 0], ["Ga", "4a", 0.1558, 0.4101, 0.482], ["Se", "4a", 0.2063, 0.0881, 0.6332], ["Se", "4a", 0.3614, 0.3937, 0.1094], ["S", "4a", 0.0328, 0.4127, 0.107]], "relaxed_in": "r²SCAN", "starting_structure": "a calculated one from the Open Quantum Materials Database"}, "values": {"sites": {"Ga1": {"Vzz_1e21_V_per_m2": -5.03, "asymmetry": 0.28, "Vzz_axis": "towards a neighbouring Se", "isotope": "69Ga", "quadrupole_coupling_size_MHz": 20.8, "highest_NQR_line_MHz": 10.5}, "Ga2": {"Vzz_1e21_V_per_m2": -4.97, "asymmetry": 0.52, "Vzz_axis": "towards a neighbouring Se", "isotope": "69Ga", "quadrupole_coupling_size_MHz": 20.6, "highest_NQR_line_MHz": 10.7}, "Se1": {"Vzz_1e21_V_per_m2": -34.4, "asymmetry": 0.43}, "Se2": {"Vzz_1e21_V_per_m2": -18.7, "asymmetry": 0.22}, "S": {"Vzz_1e21_V_per_m2": -11.0, "asymmetry": 0.09, "isotope": "33S", "quadrupole_coupling_size_MHz": 18.5, "highest_NQR_line_MHz": 9.28}}}, "ground_state": {"method": "r²SCAN", "program": "dft", "energy_above_hull_meV_per_atom": 15, "magnetic_order": "none"}, "notes_on_the_results": {"notes": ["By Löwdin's projections, Ga1's p orbital along the axis of Vzz holds 0.60 electrons, and the two across it 0.55 each on average; Ga2's p orbital along the axis of Vzz holds 0.58 electrons, and the two across it 0.55 each on average. These counts move charge from anions to cations, so they compare only between sites with like neighbours, and to about 0.03 electron. In our tests an imbalance of under 0.2 electron followed the gradient poorly.", "The remaining notes are on the crystal's structure and ground state.", "Another structure of this formula, one from OQMD in space group Cc too but with its atoms arranged differently, lies 11 meV per atom below the crystal."]}, "run_times": {"this_property": ["r²SCAN single point with electric field gradients (10 atoms, 180 k-points): 27 s on 4 vCPUs (AMD EPYC).", "r²SCAN single point (10 atoms, 180 k-points): 39 s on 4 vCPUs (AMD EPYC).", "Together these used 4.4 vCPU-minutes."]}}